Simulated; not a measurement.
{"formula": "Sc3SnN", "space_group": "Cmmm", "property": "orbital make-up of the electronic states", "method": {"name": "r²SCAN, with Löwdin's projections of the states", "program": "our DFT code", "known_error": "In our tests on 61 crystals, our DFT code and VASP agreed within 0.05 eV on a centre and 1 point on a share nine times in ten, but another choice of orbitals often changes a share by 10 to 60% of itself, and typically moves a centre by 0.1 eV, or by 0.3 for an early metal's d and 0.7 for a metal's p."}, "notes": ["Our DFT code projects the states on free atoms' orbitals, made orthogonal by Löwdin's method, and our own script averages over energy, so counts and shares are approximate.", "A shell's centre is the mean energy of the middle 80% of its filled states, over all its element's atoms, and its marks are the means around their 10% and 90% points. Its count includes its share of the bonds, so a formally empty shell has one too.", "What a shell has below the lowest energy that is counted, as in the 2s bands of N, O and F, is left out, so its count can be short.", "Energies are from the Fermi level, and states are counted down to −12 eV, or −17 for Sn 5s. A shell may have gaps between its marks, so its centre is a mean and needn't be a level. Weight in a distant band can pull a mark far out, and the centre too.", "Densities of states are of both spins, and are converged to about 5%, except beside narrow peaks and in dips. Those at the Fermi level are averaged over about 0.1 eV, so beside a steep edge they take in its tail.", "The rest of the states lies in shells that aren't named, such as most elements' outer s, or in no orbital, as between the atoms. Most metals' empty p shells aren't projected on, so their neighbours' counts and shares take in part of that weight.", "The d shell of Sc is wide enough to take in part of the neighbours' states, so its weight in the filled states and at the Fermi level can be too high.", "These states are calculated without spin–orbit coupling, which would split Sn 5p."], "values": {"filled_shells": {"Sc 3d": {"electrons_per_atom": 1.8, "centre_eV": -2.38, "lower_mark_eV": -5.6, "upper_mark_eV": -0.3}, "Sn 5s": {"electrons_per_atom": 1.4, "centre_eV": -8.17, "lower_mark_eV": -9.0, "upper_mark_eV": -5.6}, "Sn 5p": {"electrons_per_atom": 3.3, "centre_eV": -2.82, "lower_mark_eV": -4.7, "upper_mark_eV": -1.4}, "N 2p": {"electrons_per_atom": 4.2, "centre_eV": -4.55, "lower_mark_eV": -5.5, "upper_mark_eV": -3.4}}, "states_at_the_fermi_level_per_eV_per_atom": 0.48, "mean_states_per_eV_per_atom_in_ranges_from_the_fermi_level": {"−1.5 to 0 eV": 0.4, "−0.3 to 0 eV": 0.41, "0 to 0.3 eV": 0.54, "0 to 1.5 eV": 0.9}, "shares_at_the_fermi_level_percent": {"Sc 3d": 86, "Sn 5p": 5, "N 2p": 1, "the rest": 7}, "states_at_the_fermi_level_per_eV_per_atom_of_its_element": {"Sc 3d": 0.69, "Sn 5s": 0.007, "Sn 5p": 0.11, "N 2p": 0.034}}, "structure": {"cell": {"a": 6.253, "b": 13.197, "c": 4.356}, "sites": [["Sc", "4e", 0.25, 0.25, 0], ["Sc", "4g", 0.2373, 0, 0], ["Sc", "4j", 0, 0.1289, 0.5], ["Sn", "4j", 0, 0.3679, 0.5], ["N", "4i", 0, 0.128, 0]], "relaxed_in": "r²SCAN", "starting_structure": "a calculated one from the Alexandria database"}, "ground_state": {"method": "r²SCAN", "program": "our DFT code", "energy_above_hull_meV_per_atom": 35, "magnetic_order": "none"}, "notes_on_the_results": {"notes": ["Within 1.5 eV of the Fermi level the density of states, per eV and atom and averaged over about 0.1 eV, is highest (1.58) at +1.05 eV. Within 1.5 eV of the Fermi level it is lowest (0.16) at the lower end of that range.", "The remaining notes are on the crystal's structure and ground state.", "The crystal lies 35 meV per atom above another structure of this formula, one from OQMD in space group Pm-3m."]}, "run_times": {"this_property": ["Our DFT code, r²SCAN single point with density of states (10 atoms, 392 k-points, 2,160-point k-mesh for the density of states): 19 s on 16 vCPUs (AMD EPYC)."]}}